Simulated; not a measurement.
{"material": "amorphous B₁O₁.₂₉N₀.₁₄ on monolayer MoSe₂", "family": "amorphous insulators on monolayer channels", "design": {"channel": "MoSe2", "host": "B", "guest": null, "share": 0.4, "nitrogen": 0.1}, "what": "one periodic stack of amorphous B₁O₁.₂₉N₀.₁₄ and monolayer MoSe₂, with two interfaces", "formula": "Mo12B66H8N10O88Se24", "method": "A stack is periodic, with one perfect trigonal prismatic sheet of 12 formula units between the two faces of a film of the insulator. The film was melted and quenched alone by the learned potential PET-MAD, with every mass set to 25 u, and four hydrogens on each face, which extra anions balance (two H₂O in an oxide). Restraints kept it within 21 Å, the anions apart, and each hydrogen on an anion near its face. That potential, with D3's dispersion, laid the sheet on the film and set the stack's height. Then r²SCAN+rVV10 relaxed its atoms for up to about eight steps at Γ, and r²SCAN at one other k-point lined up the sheet and the film's middle by the potentials at their atoms. The insulator's edges are medians over 6 cells of the glass alone, which PET-MAD quenched and r²SCAN relaxed. They are from PBE0 with 1/ε∞ of exact exchange, in one snapshot of PET-MAD's zero-point and 300 K vibrations. The sheet is cut from the 2H crystal, as r²SCAN+rVV10 relaxes that. Its edges are the free sheet's in HSE06, each moved as spin–orbit coupling moves r²SCAN's. The code is our DFT code, but for the crystal, the spin–orbit shifts and the glass's ε∞, which are VASP's. VASP is version 6.6.1, in our patched build r9 for the channel, and its unpatched build for the permittivity. Stacks and cells of the glass are tested by their structures, with limits of our own, and those that fail are left out of the means. A stack fails if its film flew apart in the melt, if its film is polarised, if it holds a molecule of N₂, or if it partly crystallised. A cell of the glass fails for either of the last two reasons, and also counts as partly crystallised if neighbouring cations' bond-order vectors q₆ overlap by over 0.5 on average. One with a bond between two anions is also run in r²SCAN on 2×2×2 k-points, and fails unless it has a gap of at least 0.5 eV there. Any that fail several tests are counted under only one. The method's own check against measurements was made without these tests. A film counts as polarised if its ions' formal charges, such as −2 for O, add up to a dipole of over 15 e Å, or if its potential varies by over 1 eV with depth. That potential is r²SCAN's at the atoms, less the bulk glass's, averaged over each of six layers 3 Å deep, and without the part that the two surfaces share in the median of this design's films. In 1 of the 6 cells of the glass that count, the relaxation stopped with a force of over 0.1 eV/Å left. The largest is 0.14 eV/Å.", "check_against_measurements": {"summary": "This method failed its check, against 20 barriers for holes by photoemission on MoS₂ and WS₂ of one or more layers. A change of insulator was 1.31 eV off (root mean square), where 0.5 was allowed and predicting no change gives 1.28. The values were 1.0 eV off, and the worst, one each of TiO₂ and ZnO, 2.5 eV. Three changes of channel on silica were 0.95 eV off, against 0.57. Six conduction edges by internal photoemission were from 0.4 eV too low to 1.4 eV too high. These figures are from before hydrogen was tethered to the anions in the melt. The channel's gap, which the barrier for electrons subtracts, is unchecked, as are the density, the permittivity and the bonds.", "properties": {}}, "caveats": ["A stack has a gap if r²SCAN gives it over 0.3 eV at its one k-point. The others are averaged in, and the mean is unsound if they are the majority.", "By our own rule, a cell is partly crystallised if its cations' strongest Bragg peak is over half a perfect crystal's. Glassy ones have 0.15 to 0.4 of it, and some lie between.", "The hybrid's gaps of these glasses can miss those of real films by about 2 eV either way. Silica's is 9.9 eV against a measured 8.9 (Afanas'ev and Stesmans, 2000).", "The quick quench leaves defects in some films, such as molecules of water, or silicon with under four anions."], "caution": "Some of these results are doubtful; see the notes after them.", "this_stack": {"electron_barrier_ev": 3.628, "hole_barrier_ev": 3.894, "r2scan_gap_at_one_k_point_ev": 1.999}, "mean_of_all_stacks": {"electron_barrier_ev": 3.299, "hole_barrier_ev": 4.225, "percent_with_a_gap": 100.0}, "stacks_in_the_mean": "8 of 16", "partly_crystallised": false, "strongest_bragg_peak_of_the_cations": 0.116, "closest_pair_across_without_hydrogen": {"atoms": "Se–B", "angstrom": 3.2}, "hydrogens_on_no_anion": 0, "oxygens_with_two_or_more_hydrogens": 1, "quench_ps": 14.4, "structure_from_learned_potential": {"lattice_angstrom": [[11.46, 0.0, 0.0], [-5.73, 9.924, 0.0], [0.0, 0.0, 28.565]], "sites_fractional": [["Mo", 0.1687, 0.6731, 0.0604], ["Se", 0.8348, 0.3393, 0.0025], ["Se", 0.8348, 0.3385, 0.118], ["Mo", 0.3345, 0.0056, 0.0607], ["Se", 0.0019, 0.6725, 0.0023], ["Se", 0.0019, 0.6726, 0.1182], ["Mo", 0.168, 0.1716, 0.0604], ["Se", 0.8342, 0.8377, 0.0029], ["Se", 0.8355, 0.8394, 0.1185], ["Mo", 0.3357, 0.5055, 0.0604], ["Se", 0.0015, 0.1719, 0.0024], ["Se", 0.0009, 0.1723, 0.1183], ["Mo", 0.5021, 0.839, 0.0607], ["Se", 0.1692, 0.5062, 0.0022], ["Se", 0.1681, 0.5056, 0.1176], ["Mo", 0.5008, 0.338, 0.0605], ["Se", 0.1687, 0.0056, 0.0025], ["Se", 0.1676, 0.0057, 0.1184], ["Mo", 0.6683, 0.6716, 0.0612], ["Se", 0.3349, 0.3388, 0.0023], ["Se", 0.3342, 0.3383, 0.1182], ["Mo", 0.8346, 0.0051, 0.0605], ["Se", 0.5029, 0.6727, 0.0034], ["Se", 0.5016, 0.6725, 0.1186], ["Mo", 0.6681, 0.1716, 0.0604], ["Se", 0.3359, 0.8399, 0.0033], ["Se", 0.3351, 0.8393, 0.1185], ["Mo", 0.8351, 0.5057, 0.0604], ["Se", 0.5011, 0.1718, 0.0024], ["Se", 0.502, 0.1719, 0.1185], ["Mo", 0.0021, 0.8393, 0.0604], ["Se", 0.6675, 0.5049, 0.0031], ["Se", 0.6677, 0.504, 0.1182], ["Mo", 0.0014, 0.3387, 0.0602], ["Se", 0.668, 0.005, 0.0023], ["Se", 0.6681, 0.0055, 0.1181], ["B", 0.565, 0.5797, 0.7671], ["O", 0.3422, 0.1501, 0.2528], ["B", 0.2244, 0.108, 0.5309], ["O", 0.4695, 0.5702, 0.8961], ["B", 0.0546, 0.5387, 0.4315], ["O", 0.5488, 0.0085, 0.741], ["O", 0.105, 0.6035, 0.3905], ["N", 0.4034, 0.7412, 0.8962], ["B", 0.8773, 0.4862, 0.3239], ["B", 0.2806, 0.4269, 0.2351], ["B", 0.3689, 0.2777, 0.2441], ["O", 0.7927, 0.1931, 0.5601], ["B", 0.5393, 0.3146, 0.8653], ["N", 0.6134, 0.8777, 0.4571], ["B", 0.6059, 0.9669, 0.7066], ["O", 0.6815, 0.6308, 0.7927], ["O", 0.9994, 0.499, 0.2206], ["O", 0.8054, 0.5237, 0.2189], ["B", 0.0086, 0.3384, 0.4694], ["O", 0.6733, 0.4046, 0.7367], ["O", 0.9352, 0.8416, 0.7272], ["O", 0.2294, 0.6675, 0.2277], ["B", 0.0634, 0.9767, 0.292], ["O", 0.8978, 0.516, 0.8683], ["O", 0.3465, 0.9813, 0.2987], ["B", 0.0239, 0.1308, 0.3519], ["B", 0.7768, 0.6132, 0.2401], ["O", 0.3478, 0.1305, 0.5454], ["O", 0.6185, 0.7862, 0.8664], ["O", 0.541, 0.706, 0.5184], ["B", 0.471, 0.1661, 0.5272], ["O", 0.8913, 0.897, 0.8832], ["O", 0.278, 0.2376, 0.7735], ["B", 0.5147, 0.4595, 0.5809], ["O", 0.9094, 0.8479, 0.4884], ["O", 0.4331, 0.2009, 0.8477], ["B", 0.7902, 0.4535, 0.7607], ["O", 0.1953, 0.9787, 0.3905], ["B", 0.6276, 0.1674, 0.3083], ["O", 0.2182, 0.2956, 0.6153], ["O", 0.8207, 0.4281, 0.3654], ["O", 0.8206, 0.2904, 0.8864], ["B", 0.6732, 0.7534, 0.2265], ["O", 0.9124, 0.2777, 0.6783], ["O", 0.4525, 0.3504, 0.6097], ["O", 0.4838, 0.2366, 0.7015], ["O", 0.4113, 0.533, 0.2287], ["O", 0.4822, 0.8778, 0.5232], ["O", 0.0738, 0.8653, 0.8773], ["B", 0.96, 0.8522, 0.8565], ["O", 0.2625, 0.3005, 0.2426], ["B", 0.8815, 0.6004, 0.4622], ["B", 0.5464, 0.991, 0.7876], ["O", 0.9046, 0.7008, 0.43], ["B", 0.7762, 0.199, 0.6839], ["B", 0.561, 0.526, 0.8946], ["O", 0.9846, 0.8993, 0.5666], ["N", 0.0638, 0.0368, 0.3362], ["B", 0.9728, 0.3999, 0.7794], ["B", 0.1329, 0.5349, 0.2278], ["O", 0.1162, 0.6904, 0.8487], ["B", 0.6439, 0.9079, 0.8482], ["B", 0.9273, 0.8241, 0.4432], ["O", 0.6564, 0.3215, 0.4222], ["O", 0.0258, 0.0167, 0.2531], ["O", 0.3577, 0.624, 0.6953], ["O", 0.2634, 0.8599, 0.4503], ["B", 0.974, 0.2044, 0.4001], ["B", 0.4886, 0.7046, 0.7084], ["O", 0.1729, 0.1897, 0.5415], ["O", 0.3364, 0.8686, 0.5841], ["O", 0.8448, 0.3728, 0.7676], ["O", 0.6972, 0.2567, 0.6835], ["O", 0.9959, 0.332, 0.516], ["O", 0.562, 0.6606, 0.7329], ["O", 0.6918, 0.8676, 0.2252], ["B", 0.4052, 0.8148, 0.5611], ["B", 0.2693, 0.4888, 0.6991], ["O", 0.7159, 0.1202, 0.3083], ["O", 0.721, 0.0619, 0.6853], ["B", 0.5187, 0.5104, 0.2307], ["B", 0.23, 0.9183, 0.4226], ["O", 0.1407, 0.9954, 0.505], ["O", 0.8577, 0.5837, 0.7773], ["O", 0.55, 0.1533, 0.2697], ["O", 0.0427, 0.481, 0.8158], ["B", 0.9875, 0.8926, 0.7714], ["O", 0.1684, 0.4387, 0.2345], ["B", 0.2256, 0.1043, 0.7793], ["B", 0.1317, 0.2344, 0.5794], ["B", 0.4162, 0.1027, 0.8171], ["B", 0.7341, 0.5712, 0.5375], ["B", 0.6431, 0.9434, 0.4194], ["B", 0.4128, 0.0963, 0.2733], ["B", 0.3436, 0.8081, 0.8943], ["O", 0.802, 0.1588, 0.2079], ["O", 0.4977, 0.212, 0.4818], ["O", 0.099, 0.4549, 0.4469], ["O", 0.5072, 0.3894, 0.894], ["O", 0.8021, 0.6707, 0.5687], ["O", 0.4986, 0.3833, 0.2377], ["B", 0.3947, 0.1427, 0.6702], ["B", 0.9169, 0.8227, 0.6827], ["O", 0.7209, 0.2498, 0.4897], ["B", 0.0105, 0.915, 0.52], ["B", 0.8838, 0.4777, 0.2402], ["O", 0.2757, 0.8724, 0.8923], ["B", 0.4955, 0.6977, 0.8863], ["O", 0.6632, 0.005, 0.3794], ["O", 0.0993, 0.2202, 0.3884], ["B", 0.1479, 0.8051, 0.8715], ["O", 0.0891, 0.0211, 0.7754], ["B", 0.3235, 0.2751, 0.627], ["O", 0.785, 0.5584, 0.4957], ["N", 0.8934, 0.7946, 0.64], ["O", 0.6089, 0.4664, 0.5497], ["O", 0.8628, 0.7042, 0.2719], ["O", 0.6969, 0.6104, 0.8954], ["B", 0.6946, 0.2001, 0.5348], ["N", 0.3969, 0.0285, 0.6543], ["O", 0.9706, 0.9234, 0.4098], ["B", 0.7927, 0.384, 0.8699], ["B", 0.2212, 0.88, 0.3103], ["N", 0.0946, 0.8647, 0.2931], ["O", 0.031, 0.3466, 0.7521], ["O", 0.6109, 0.2276, 0.3472], ["B", 0.3476, 0.365, 0.7565], ["B", 0.6184, 0.2933, 0.7071], ["B", 0.4723, 0.6522, 0.5594], ["B", 0.8127, 0.6675, 0.7929], ["O", 0.0024, 0.2133, 0.5813], ["B", 0.1033, 0.6713, 0.3524], ["B", 0.3662, 0.9499, 0.6192], ["O", 0.4613, 0.4568, 0.7804], ["O", 0.669, 0.3537, 0.8533], ["B", 0.696, 0.323, 0.378], ["O", 0.5025, 0.0531, 0.818], ["B", 0.0141, 0.5598, 0.844], ["O", 0.5919, 0.9098, 0.8057], ["O", 0.3016, 0.3989, 0.718], ["B", 0.5463, 0.82, 0.4989], ["O", 0.8365, 0.415, 0.2831], ["B", 0.0264, 0.3508, 0.7033], ["B", 0.0765, 0.9772, 0.3799], ["B", 0.9282, 0.2426, 0.5516], ["O", 0.5534, 0.836, 0.6943], ["O", 0.4764, 0.554, 0.584], ["B", 0.9803, 0.7296, 0.295], ["O", 0.9314, 0.227, 0.4411], ["B", 0.8916, 0.7871, 0.5914], ["N", 0.9183, 0.8033, 0.8091], ["O", 0.3931, 0.6991, 0.5784], ["O", 0.303, 0.046, 0.7896], ["O", 0.1424, 0.4409, 0.6814], ["O", 0.2199, 0.7847, 0.3396], ["B", 0.6246, 0.2603, 0.4646], ["N", 0.6561, 0.624, 0.2281], ["N", 0.9005, 0.1365, 0.3572], ["N", 0.9856, 0.6268, 0.3224], ["O", 0.9567, 0.5402, 0.4587], ["O", 0.7234, 0.0252, 0.8715], ["B", 0.7621, 0.0859, 0.3469], ["O", 0.2946, 0.1695, 0.6554], ["O", 0.5689, 0.1596, 0.5536], ["H", 0.0369, 0.9787, 0.2246], ["H", 0.7258, 0.1559, 0.2231], ["H", 0.1943, 0.7252, 0.2191], ["H", 0.7927, 0.0728, 0.2164], ["H", 0.765, 0.0102, 0.8984], ["H", 0.754, 0.1971, 0.88], ["H", 0.9316, 0.922, 0.9139], ["H", 0.7191, 0.7031, 0.8906]]}, "structure_after_r2scan": {"lattice_angstrom": [[11.46, 0.0, 0.0], [-5.73, 9.924, 0.0], [0.0, 0.0, 28.565]], "sites_fractional": [["Mo", 0.1609, 0.6668, 0.0569], ["Se", 0.8274, 0.3334, 0.9981], ["Se", 0.8284, 0.3342, 0.1143], ["Mo", 0.328, 0.0009, 0.0573], ["Se", 0.9951, 0.6675, 0.9983], ["Se", 0.9939, 0.6661, 0.1152], ["Mo", 0.1603, 0.1667, 0.0569], ["Se", 0.828, 0.8335, 0.999], ["Se", 0.8283, 0.8333, 0.1153], ["Mo", 0.3284, 0.5008, 0.0566], ["Se", 0.9939, 0.1659, 0.9984], ["Se", 0.994, 0.1675, 0.1153], ["Mo", 0.4949, 0.8334, 0.0572], ["Se", 0.1616, 0.5008, 0.9983], ["Se", 0.1609, 0.4996, 0.1144], ["Mo", 0.4944, 0.333, 0.0566], ["Se", 0.1614, 0.0002, 0.9988], ["Se", 0.1608, 0.0005, 0.1154], ["Mo", 0.661, 0.6667, 0.0571], ["Se", 0.3276, 0.3334, 0.9985], ["Se", 0.3276, 0.3335, 0.1146], ["Mo", 0.8279, 0.0003, 0.0572], ["Se", 0.4954, 0.6679, 0.999], ["Se", 0.4944, 0.6665, 0.1154], ["Mo", 0.6612, 0.1668, 0.0567], ["Se", 0.3283, 0.8343, 0.9997], ["Se", 0.3277, 0.8336, 0.1154], ["Mo", 0.8282, 0.5004, 0.0564], ["Se", 0.4942, 0.1665, 0.9985], ["Se", 0.4954, 0.1675, 0.1153], ["Mo", 0.9949, 0.8333, 0.057], ["Se", 0.6607, 0.5002, 0.9987], ["Se", 0.6613, 0.4992, 0.1145], ["Mo", 0.9942, 0.3332, 0.0563], ["Se", 0.6611, 0.9995, 0.9986], ["Se", 0.6612, 0.0002, 0.1151], ["B", 0.5831, 0.6416, 0.7666], ["O", 0.3263, 0.082, 0.2513], ["B", 0.2333, 0.1317, 0.5364], ["O", 0.4755, 0.5658, 0.8898], ["B", 0.9941, 0.4849, 0.4362], ["O", 0.6061, 0.0842, 0.7558], ["O", 0.0721, 0.5873, 0.4064], ["N", 0.3745, 0.7108, 0.8936], ["B", 0.8739, 0.4396, 0.3278], ["B", 0.2703, 0.3612, 0.2296], ["B", 0.3545, 0.2092, 0.2402], ["O", 0.7842, 0.1954, 0.5652], ["B", 0.5525, 0.3215, 0.8559], ["N", 0.6234, 0.8706, 0.4657], ["B", 0.6435, 0.0409, 0.7168], ["O", 0.7036, 0.6755, 0.787], ["O", 0.9967, 0.4468, 0.222], ["O", 0.7897, 0.4501, 0.2214], ["B", 0.9584, 0.2696, 0.4667], ["O", 0.6974, 0.4605, 0.7419], ["O", 0.9139, 0.9138, 0.7207], ["O", 0.2286, 0.6066, 0.2319], ["B", 0.0504, 0.9257, 0.2919], ["O", 0.8622, 0.4821, 0.8669], ["O", 0.3363, 0.9242, 0.3016], ["B", 0.0156, 0.0774, 0.3538], ["B", 0.7675, 0.5459, 0.2406], ["O", 0.3616, 0.1793, 0.5523], ["O", 0.5882, 0.7795, 0.855], ["O", 0.562, 0.7263, 0.5346], ["B", 0.4795, 0.2007, 0.5329], ["O", 0.9205, 0.9487, 0.8781], ["O", 0.2665, 0.314, 0.7703], ["B", 0.5102, 0.4791, 0.5958], ["O", 0.9683, 0.8246, 0.4863], ["O", 0.4387, 0.2562, 0.829], ["B", 0.8207, 0.5139, 0.7618], ["O", 0.2494, 0.0131, 0.387], ["B", 0.6201, 0.1138, 0.3057], ["O", 0.2024, 0.2862, 0.624], ["O", 0.8102, 0.3792, 0.369], ["O", 0.8442, 0.2697, 0.8683], ["B", 0.661, 0.6847, 0.2309], ["O", 0.9395, 0.3531, 0.6791], ["O", 0.4427, 0.3685, 0.6232], ["O", 0.5027, 0.2832, 0.7132], ["O", 0.4021, 0.467, 0.2272], ["O", 0.5244, 0.9135, 0.5339], ["O", 0.1043, 0.9163, 0.8645], ["B", 0.9884, 0.9097, 0.8481], ["O", 0.2489, 0.2325, 0.2354], ["B", 0.844, 0.5623, 0.4694], ["B", 0.5161, 0.0167, 0.7907], ["O", 0.8676, 0.651, 0.4329], ["B", 0.8053, 0.2686, 0.6882], ["B", 0.5839, 0.545, 0.8873], ["O", 0.002, 0.9047, 0.5639], ["N", 0.0721, 0.003, 0.3342], ["B", 0.0052, 0.4646, 0.7788], ["B", 0.1284, 0.4763, 0.2274], ["O", 0.0577, 0.691, 0.868], ["B", 0.6112, 0.8993, 0.8364], ["B", 0.954, 0.7839, 0.4412], ["O", 0.6246, 0.255, 0.4184], ["O", 0.9919, 0.9493, 0.2549], ["O", 0.3805, 0.696, 0.6972], ["O", 0.3755, 0.9441, 0.443], ["B", 0.9524, 0.1278, 0.4056], ["B", 0.5098, 0.7779, 0.7124], ["O", 0.1567, 0.1885, 0.5477], ["O", 0.4026, 0.938, 0.5961], ["O", 0.8775, 0.4346, 0.7653], ["O", 0.7161, 0.315, 0.6863], ["O", 0.972, 0.291, 0.5129], ["O", 0.5839, 0.7357, 0.7372], ["O", 0.6779, 0.798, 0.2287], ["B", 0.4655, 0.8741, 0.5765], ["B", 0.301, 0.559, 0.6939], ["O", 0.7084, 0.066, 0.3089], ["O", 0.7576, 0.1332, 0.6938], ["B", 0.5083, 0.4425, 0.2305], ["B", 0.3122, 0.976, 0.4169], ["O", 0.1731, 0.0191, 0.5081], ["O", 0.8903, 0.6452, 0.7777], ["O", 0.5364, 0.0874, 0.2678], ["O", 0.057, 0.525, 0.8205], ["B", 0.9768, 0.9655, 0.7638], ["O", 0.1588, 0.3748, 0.228], ["B", 0.2026, 0.178, 0.7708], ["B", 0.1205, 0.234, 0.5865], ["B", 0.3834, 0.1426, 0.8023], ["B", 0.7189, 0.5741, 0.5445], ["B", 0.6398, 0.9309, 0.427], ["B", 0.4, 0.0335, 0.273], ["B", 0.3271, 0.7898, 0.8892], ["O", 0.7796, 0.1702, 0.2111], ["O", 0.5, 0.2273, 0.4858], ["O", 0.0091, 0.3744, 0.4354], ["O", 0.5623, 0.4165, 0.8865], ["O", 0.8013, 0.6893, 0.5671], ["O", 0.4853, 0.3138, 0.2361], ["B", 0.4092, 0.1796, 0.6855], ["B", 0.9009, 0.8799, 0.6769], ["O", 0.6989, 0.2095, 0.49], ["B", 0.0466, 0.9167, 0.5191], ["B", 0.878, 0.4147, 0.2421], ["O", 0.2743, 0.8686, 0.8863], ["B", 0.4757, 0.6829, 0.8794], ["O", 0.6559, 0.9843, 0.3853], ["O", 0.0804, 0.1501, 0.3956], ["B", 0.1426, 0.8231, 0.8715], ["O", 0.0646, 0.1011, 0.7673], ["B", 0.3151, 0.2858, 0.6401], ["O", 0.7534, 0.5362, 0.5037], ["N", 0.8771, 0.8332, 0.6355], ["O", 0.5967, 0.4797, 0.5628], ["O", 0.8619, 0.6462, 0.2684], ["O", 0.7146, 0.6481, 0.8892], ["B", 0.6872, 0.1993, 0.5382], ["N", 0.4201, 0.069, 0.6713], ["O", 0.0171, 0.8651, 0.4038], ["B", 0.784, 0.344, 0.863], ["B", 0.2084, 0.8331, 0.3152], ["N", 0.0846, 0.8162, 0.2948], ["O", 0.0798, 0.4388, 0.7483], ["O", 0.6073, 0.1866, 0.3411], ["B", 0.3614, 0.4348, 0.7528], ["B", 0.6393, 0.3471, 0.7136], ["B", 0.5068, 0.693, 0.5785], ["B", 0.8377, 0.7271, 0.7879], ["O", 0.9957, 0.2242, 0.5882], ["B", 0.0813, 0.6377, 0.3632], ["B", 0.4107, 0.0027, 0.6344], ["O", 0.4725, 0.5211, 0.7788], ["O", 0.649, 0.2848, 0.8527], ["B", 0.6826, 0.271, 0.3763], ["O", 0.4251, 0.0505, 0.8046], ["B", 0.9906, 0.5626, 0.8518], ["O", 0.5124, 0.9079, 0.8129], ["O", 0.3422, 0.4716, 0.7089], ["B", 0.5711, 0.8367, 0.5107], ["O", 0.8441, 0.3669, 0.2877], ["B", 0.0608, 0.4278, 0.6998], ["B", 0.1141, 0.9615, 0.3772], ["B", 0.916, 0.2331, 0.5549], ["O", 0.572, 0.9114, 0.7012], ["O", 0.4872, 0.5837, 0.603], ["B", 0.9734, 0.6786, 0.2958], ["O", 0.9057, 0.1431, 0.447], ["B", 0.8916, 0.8073, 0.5887], ["N", 0.9351, 0.8696, 0.8008], ["O", 0.4607, 0.7693, 0.6002], ["O", 0.2703, 0.1078, 0.7765], ["O", 0.1746, 0.5063, 0.6744], ["O", 0.2004, 0.7503, 0.3512], ["B", 0.6081, 0.2295, 0.4647], ["N", 0.6451, 0.555, 0.232], ["N", 0.8868, 0.0729, 0.3602], ["N", 0.9759, 0.5821, 0.3279], ["O", 0.9103, 0.491, 0.469], ["O", 0.7355, 0.0109, 0.8416], ["B", 0.752, 0.0384, 0.3495], ["O", 0.2986, 0.1925, 0.6727], ["O", 0.5778, 0.1964, 0.5595], ["H", 0.9847, 0.8977, 0.2275], ["H", 0.6824, 0.1209, 0.2103], ["H", 0.1986, 0.6703, 0.2268], ["H", 0.8008, 0.1043, 0.2235], ["H", 0.799, 0.9914, 0.8577], ["H", 0.7877, 0.1746, 0.8605], ["H", 0.9602, 0.9731, 0.9089], ["H", 0.7193, 0.734, 0.8849]]}, "definitions": "The barrier for holes is the channel's valence edge less the insulator's, and that for electrons is the insulator's conduction edge less the channel's. By our own rule, the glass's valence edge passes over one filled level for every 20 anions, which in oxides usually puts it 0.2 to 0.7 eV under the highest, and with nitrogen can put it further. Its conduction edge passes over up to as many empty levels that are spread over fewer than ten atoms.", "notes_on_the_results": {"caveats": ["The barriers rest on the dipoles of the film's faces, which the potential and the assumed amount of hydrogen set, and the standard errors leave that out. The potential feels no long-range field, and nothing keeps a film unpolarised. So a stack's barriers are for the film's middle, between faces whose own can differ by up to 1 eV in the stacks that count. An insulator that is grown on a sheet may meet it quite differently, and its screening of the sheet's gap isn't included."]}, "run_times": ["r²SCAN and HSE06 on the channel in our DFT code, 2 runs (3 to 12 atoms): 10 to 58 s each on 16 vCPUs (AMD EPYC).", "melt, quench and vibrations of the glass with PET-MAD, 6 runs (136 atoms): 3,116 to 3,662 s each on 4 vCPUs (AMD EPYC).", "r²SCAN relaxation of the glass in our DFT code, 6 runs (136 atoms): 267 to 614 s each on 16 vCPUs (AMD EPYC).", "levels of the glass in our DFT code, once with HSE06 and twice with dielectric-dependent PBE0, 6 runs (136 atoms): 263 to 459 s each on 16 vCPUs (AMD EPYC, Intel Xeon).", "melt and quench of the film with PET-MAD, 16 runs (172 atoms): 2,435 to 3,441 s each on 4 vCPUs (AMD EPYC).", "relaxation of the sheet on the film with PET-MAD and D3, 16 runs (208 atoms): 508 to 1,264 s each on 4 vCPUs (AMD EPYC).", "r²SCAN+rVV10 relaxation of the stack in our DFT code, 16 runs (208 atoms): 75 to 207 s each on 16 vCPUs (AMD EPYC, Intel Xeon)."]}